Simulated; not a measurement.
{"formula": "IrPdIn2", "space_group": "P4/mmm", "property": "Bader charges", "method": {"name": "r²SCAN, with Bader's analysis of the density", "program": "our DFT code", "known_error": "In our tests on over 100 crystals, our DFT code's and VASP's mean charges of an element differed by 0.01 e in the median, and by about 0.3 e at most, in perchlorates, where our DFT code's match a calculation with all the electrons."}, "notes": ["A Bader charge is not an oxidation state: in a salt it's usually smaller, and in an alloy it also counts how the atoms share the space.", "Our own script averages the atoms' charges, and gives any maximum of the density on a bond between two like atoms of a non-metal or metalloid to those atoms.", "Electrons between the atoms, as in an electride, count as an atom's unless the density has a maximum there.", "The values leave out spin–orbit coupling."], "structure": {"cell": {"a": 4.709, "c": 3.081}, "sites": [["Ir", "1a", 0, 0, 0], ["Pd", "1c", 0.5, 0.5, 0], ["In", "2e", 0, 0.5, 0.5]], "relaxed_in": "r²SCAN", "starting_structure": "a calculated one from the Alexandria database"}, "values": {"mean_charges_e": {"Ir": -1.0, "Pd": -0.56, "In": 0.78}, "mean_basin_volumes_Å3": {"Ir": 20.7, "Pd": 17.8, "In": 14.9}}, "ground_state": {"method": "r²SCAN", "program": "our DFT code", "energy_above_hull_meV_per_atom": 55, "magnetic_order": "none"}, "run_times": {"this_property": ["Our DFT code, r²SCAN single point with Bader charges (4 atoms, 2,940 k-points): 18 s on 4 vCPUs (AMD EPYC)."]}}